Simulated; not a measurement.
{"formula": "Ca2Ni3RhSi4", "space_group": "P-4m2", "property": "orbital make-up of the electronic states", "method": {"name": "r²SCAN, with Löwdin's projections of the states", "program": "our DFT code", "known_error": "In our tests on 61 crystals, our DFT code and VASP agreed within 0.05 eV on a centre and 1 point on a share nine times in ten, but another choice of orbitals often changes a share by 10 to 60% of itself, and typically moves a centre by 0.1 eV, or by 0.3 for an early metal's d and 0.7 for a metal's p."}, "notes": ["Our DFT code projects the states on free atoms' orbitals, made orthogonal by Löwdin's method, and our own script averages over energy, so counts and shares are approximate.", "A shell's centre is the mean energy of the middle 80% of its filled states, over all its element's atoms, and its marks are the means around their 10% and 90% points. Its count includes its share of the bonds, so a formally empty shell has one too.", "Energies are from the Fermi level, and states are counted down to −12 eV, or −17 for Si 3p. A shell may have gaps between its marks, so its centre is a mean and needn't be a level. Weight in a distant band can pull a mark far out, and the centre too.", "Densities of states are of both spins, and are converged to about 5%, except beside narrow peaks and in dips. Those at the Fermi level are averaged over about 0.1 eV, so beside a steep edge they take in its tail.", "The rest of the states lies in shells that aren't named, such as most elements' outer s, or in no orbital, as between the atoms. Most metals' empty p shells aren't projected on, so their neighbours' counts and shares take in part of that weight.", "The empty d shell of Ca is projected on for the shares, and not for the counts.", "The d shell of Ca is wide enough to take in part of the neighbours' states, so its weight at the Fermi level can be too high."], "values": {"filled_shells": {"Ni 3d": {"electrons_per_atom": 8.9, "centre_eV": -2.37, "lower_mark_eV": -3.9, "upper_mark_eV": -1.2}, "Rh 4d": {"electrons_per_atom": 8.5, "centre_eV": -3.46, "lower_mark_eV": -5.5, "upper_mark_eV": -1.6}, "Si 3p": {"electrons_per_atom": 3.1, "centre_eV": -3.54, "lower_mark_eV": -6.6, "upper_mark_eV": -0.7}}, "states_at_the_fermi_level_per_eV_per_atom": 0.38, "mean_states_per_eV_per_atom_in_ranges_from_the_fermi_level": {"−1.5 to 0 eV": 0.52, "−0.3 to 0 eV": 0.43, "0 to 0.3 eV": 0.43, "0 to 1.5 eV": 0.39}, "shares_at_the_fermi_level_percent": {"Si 3p": 35, "Ni 3d": 28, "Ca 3d": 17, "Rh 4d": 9, "the rest": 11}, "states_at_the_fermi_level_per_eV_per_atom_of_its_element": {"Ca 3d": 0.32, "Ni 3d": 0.35, "Rh 4d": 0.35, "Si 3p": 0.33}}, "structure": {"cell": {"a": 3.931, "c": 9.839}, "sites": [["Ca", "2g", 0, 0.5, 0.2582], ["Ni", "1a", 0, 0, 0], ["Ni", "2g", 0, 0.5, 0.6264], ["Rh", "1b", 0.5, 0.5, 0], ["Si", "1c", 0.5, 0.5, 0.5], ["Si", "1d", 0, 0, 0.5], ["Si", "2g", 0, 0.5, 0.8658]], "relaxed_in": "r²SCAN", "starting_structure": "a calculated one from the Alexandria database"}, "ground_state": {"method": "r²SCAN", "program": "our DFT code", "energy_above_hull_meV_per_atom": 23, "magnetic_order": "none"}, "notes_on_the_results": {"notes": ["Within 1.5 eV of the Fermi level the density of states, per eV and atom and averaged over about 0.1 eV, is highest (0.74) at the lower end of that range. Within 1.5 eV of the Fermi level it is lowest (0.30) at +1.40 eV."]}, "run_times": {"this_property": ["Our DFT code, r²SCAN single point with density of states, 2 runs (10 atoms, 324 k-points, 2,023-point k-mesh for the density of states): 39 to 50 s each on 16 vCPUs (Intel Xeon).", "Of these, the runs added for the analysis of the shells (methods run: r²SCAN) used 13 vCPU-minutes.", "Of these, the runs added for the analysis of the Fermi level (methods run: r²SCAN) used 10 vCPU-minutes.", "A calculation may also rest on runs that weren't added for it."]}}